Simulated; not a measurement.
{"material": "amorphous C₄₉H₄₀Si₁₁ at 1.890 g/cm³", "family": "covalent amorphous films", "design": {"base": "C", "second": "H", "second_percent": 40, "third": "Si", "third_percent": 11, "fourth": null, "fourth_percent": 0, "packing": 80}, "nominal_atomic_percent": {"C": 49.0, "H": 40.0, "Si": 11.0}, "method": "One cell of this glass, which learned potentials quenched from the melt and DFT then relaxed. One cell's values scatter about the glass's. Springs hindered gas molecules from forming while it was hot, and where there is Si they also hinder any O from bonding to C or H. The density is an input. So fast a quench leaves far more dangling bonds than a real film has, and the composition may really crystallise or unmix. VASP then calculated the cells in r²SCAN+rVV10 at one k-point, without spin. A cell counts as relaxed if no force is over 0.15 eV/Å. A learned potential proposes how the ions follow a strain or a field, and directions in which it slides are pinned. That can leave one cell's modulus a fifth too high. The moduli are Voigt's averages, an upper bound. Neighbours are counted within 0.4 Å of the sum of their covalent radii but not across four-membered rings, and their means are over the atoms other than hydrogen. The mean bond length averages each kind of bond's median, and leaves out bonds to hydrogen. The formation energy is from the elements' crystals and molecules, whose runs had their own cutoff and k-meshes, with no correction. The electrons' responses are plain r²SCAN's. The spectrum is of independent electrons on a finer mesh, with the empty bands raised by HSE06's shift. The index is at 633 nm, from ε∞ in a finite field, with that spectrum's dispersion. A defect's absorption can pull a cell's index below √ε∞.", "check_against_measurements": {"summary": "Against measurements on deposited films, at their measured densities, this method's mean error, and its root-mean-square error in a change, were: Young's modulus 15% high and 31% (9 cases, and 4 with no value); index 31% high and 76% (10 cases, and 7 with no value); dielectric constant κ 4% low and 23% (13 cases, and 1 with no value). Over amorphous materials of all sorts, they were 1% high and 2% for 50 bond lengths, and 1% high and 13% for 53 coordination numbers. The index did no better than predicting no change. No formation energy or thermal conductivity was compared.", "properties": {"Young's modulus": {"bar": "missed, with an error in a change of 31%, against a bar of 22% and 143% for predicting no change", "least_change_taken_as_resolved": "37%"}, "dielectric constant κ": {"bar": "missed, with an error in a change of 23%, against a bar of 15% and 40% for predicting no change", "least_change_taken_as_resolved": "27%"}, "mean bond length": {"bar": "missed, with an error in a change of 2.7% among films, against a bar of 2% and 22% for predicting no change", "least_change_taken_as_resolved": "4%"}, "mean coordination number": {"bar": "missed, with an error in a change of 13% (15% among films), against a bar of 10% and 69% for predicting no change", "least_change_taken_as_resolved": "17%"}}, "failed": {"refractive index": "an error in a change of 76%, against a bar of 3.5% and 18% for predicting no change"}}, "atoms_in_the_cell": {"C": 69, "H": 56, "Si": 16}, "density_g_per_cm3": 1.89, "youngs_modulus_gpa": 109.6, "mean_coordination": 3.553, "mean_bond_length_angstrom": 1.685, "formation_energy_ev_per_atom": 0.146, "pressure_gpa": 2.317, "bulk_modulus_gpa": 75.253, "shear_modulus_gpa": 43.587, "failures": [], "structure_from_the_learned_potential": {"cubic_cell_side_angstrom": 10.545, "positions_angstrom": {"C": [[1.679, 0.749, 6.146], [9.701, 0.209, 0.278], [3.952, 10.253, 4.475], [8.337, 3.697, 9.602], [3.348, 6.989, 10.198], [7.683, 3.919, 0.258], [4.809, 9.489, 10.464], [10.383, 10.313, 3.148], [1.588, 5.724, 5.927], [0.77, 7.406, 8.699], [7.92, 3.511, 2.659], [0.91, 6.803, 6.368], [8.124, 10.503, 8.154], [7.838, 3.601, 5.094], [1.47, 3.747, 2.734], [8.185, 4.239, 3.903], [9.756, 3.732, 9.486], [9.163, 7.259, 7.375], [10.093, 3.504, 8.145], [1.769, 8.983, 7.191], [9.263, 10.349, 3.998], [5.701, 5.847, 1.68], [9.134, 7.91, 3.93], [0.379, 9.084, 2.806], [3.751, 9.351, 9.443], [1.398, 4.467, 10.441], [8.505, 3.982, 1.39], [6.456, 10.54, 4.818], [3.829, 4.431, 8.506], [5.305, 7.871, 5.925], [5.261, 0.025, 3.824], [8.981, 5.465, 3.817], [0.343, 0.985, 2.414], [5.349, 5.004, 0.434], [8.537, 9.158, 4.257], [0.161, 4.264, 2.48], [5.236, 0.395, 2.517], [7.214, 9.21, 4.788], [5.771, 6.475, 8.054], [6.2, 3.732, 0.44], [3.064, 8.199, 9.345], [9.519, 7.051, 10.487], [1.191, 8.237, 5.995], [4.996, 6.579, 6.71], [8.827, 3.735, 6.092], [0.03, 6.715, 7.599], [6.633, 7.998, 5.224], [0.416, 6.623, 2.924], [8.524, 1.003, 0.418], [0.379, 7.432, 10.069], [7.27, 6.805, 4.955], [9.916, 4.048, 1.304], [7.557, 0.428, 1.511], [6.827, 2.468, 5.081], [2.743, 5.709, 5.007], [8.915, 3.333, 7.403], [1.746, 6.53, 2.231], [0.404, 0.692, 0.848], [7.798, 3.132, 8.363], [2.079, 7.963, 8.278], [8.826, 1.032, 4.713], [10.221, 5.458, 3.177], [8.466, 6.712, 4.252], [7.456, 9.459, 1.354], [6.218, 1.163, 1.683], [2.007, 10.322, 7.25], [10.378, 7.876, 3.246], [7.331, 1.232, 4.828], [10.544, 4.043, 0.054]], "H": [[3.043, 4.749, 7.82], [0.544, 3.535, 7.732], [8.81, 7.844, 10.255], [4.53, 7.977, 5.163], [3.953, 6.755, 6.986], [8.408, 9.013, 1.629], [1.195, 1.643, 6.55], [5.158, 8.699, 6.628], [9.452, 6.87, 1.012], [1.292, 4.756, 6.32], [0.744, 8.343, 0.023], [9.219, 10.486, 8.17], [6.855, 5.887, 5.334], [10.444, 5.659, 7.879], [6.783, 5.953, 1.785], [3.019, 6.755, 4.798], [7.256, 9.172, 0.325], [8.099, 0.571, 2.449], [5.288, 6.857, 1.676], [9.313, 1.925, 4.328], [3.839, 7.342, 0.561], [7.79, 0.04, 7.126], [8.839, 1.978, 0.774], [5.24, 8.54, 0.228], [4.333, 4.583, 0.677], [3.438, 3.629, 9.12], [9.717, 4.24, 5.729], [9.208, 0.96, 5.745], [0.967, 0.302, 5.443], [1.877, 8.306, 5.146], [5.951, 0.01, 5.789], [1.709, 4.319, 9.412], [2.499, 7.114, 7.713], [10.147, 1.78, 2.52], [5.631, 10.099, 10.093], [8.632, 7.418, 8.305], [9.178, 6.153, 9.979], [6.184, 7.458, 8.297], [2.306, 7.459, 2.376], [3.263, 9.681, 3.849], [8.605, 6.535, 6.794], [6.634, 5.805, 7.994], [8.333, 2.501, 2.819], [1.23, 9.068, 2.148], [0.643, 1.66, 0.391], [9.675, 9.77, 10.378], [4.048, 9.757, 5.43], [6.691, 9.028, 1.995], [4.624, 3.985, 7.916], [6.808, 3.454, 8.052], [5.728, 0.243, 7.47], [2.975, 9.394, 1.852], [7.778, 9.54, 8.536], [0.279, 8.73, 5.652], [9.164, 8.195, 6.821], [1.226, 0.013, 0.632]], "Si": [[2.534, 3.521, 1.076], [4.653, 5.803, 9.431], [4.543, 5.115, 5.46], [7.547, 1.366, 9.239], [3.146, 0.346, 8.584], [4.973, 1.499, 7.738], [5.007, 2.751, 5.691], [1.748, 6.259, 0.347], [4.942, 4.814, 3.123], [2.636, 5.13, 3.207], [1.904, 1.945, 2.95], [5.621, 1.98, 10.466], [3.107, 1.34, 4.926], [6.164, 2.997, 2.232], [3.946, 10.387, 1.346], [3.26, 1.613, 0.075]]}}, "structure_relaxed_by_dft": {"cubic_cell_side_angstrom": 10.545, "positions_angstrom": {"C": [[1.665, 0.773, 6.151], [9.74, 0.175, 0.276], [3.925, 10.243, 4.461], [8.352, 3.65, 9.58], [3.357, 7.031, 10.197], [7.701, 3.89, 0.239], [4.862, 9.497, 10.399], [10.38, 10.311, 3.196], [1.603, 5.729, 5.901], [0.731, 7.469, 8.709], [7.968, 3.48, 2.646], [0.931, 6.802, 6.379], [8.191, 10.481, 8.152], [7.776, 3.611, 5.081], [1.523, 3.759, 2.606], [8.162, 4.245, 3.872], [9.766, 3.696, 9.446], [9.143, 7.073, 7.397], [10.083, 3.514, 8.087], [1.778, 9.003, 7.173], [9.242, 10.349, 4.02], [5.738, 5.853, 1.682], [9.125, 7.9, 3.976], [0.389, 9.073, 2.88], [3.762, 9.387, 9.417], [1.355, 4.615, 10.348], [8.532, 3.972, 1.36], [6.422, 10.542, 4.847], [3.778, 4.471, 8.497], [5.272, 7.873, 5.92], [5.253, 0.012, 3.824], [8.958, 5.443, 3.812], [0.346, 0.965, 2.435], [5.369, 5.012, 0.434], [8.523, 9.155, 4.3], [0.174, 4.263, 2.442], [5.247, 0.383, 2.51], [7.197, 9.214, 4.829], [5.753, 6.48, 8.032], [6.212, 3.717, 0.424], [3.057, 8.241, 9.34], [9.506, 7.071, 10.527], [1.196, 8.241, 5.997], [4.962, 6.577, 6.695], [8.779, 3.724, 6.052], [0.062, 6.693, 7.623], [6.617, 7.998, 5.25], [0.421, 6.61, 2.962], [8.561, 0.992, 0.434], [0.35, 7.5, 10.083], [7.263, 6.801, 5.002], [9.938, 4.053, 1.26], [7.566, 0.435, 1.515], [6.767, 2.479, 5.096], [2.738, 5.708, 4.957], [8.891, 3.313, 7.371], [1.75, 6.551, 2.252], [0.435, 0.606, 0.882], [7.795, 3.097, 8.342], [2.05, 8.011, 8.293], [8.783, 1.041, 4.717], [10.217, 5.445, 3.148], [8.457, 6.696, 4.297], [7.479, 9.458, 1.386], [6.223, 1.158, 1.671], [1.988, 10.336, 7.249], [10.38, 7.868, 3.303], [7.288, 1.242, 4.847], [0.008, 4.065, 10.54]], "H": [[2.961, 4.841, 7.87], [0.529, 3.546, 7.654], [8.761, 7.82, 10.251], [4.505, 7.984, 5.147], [3.91, 6.73, 6.968], [8.44, 9.031, 1.672], [1.205, 1.675, 6.579], [5.118, 8.705, 6.623], [9.457, 6.952, 1.065], [1.313, 4.756, 6.299], [0.695, 8.431, 0.018], [9.285, 10.513, 8.065], [6.832, 5.887, 5.378], [0.052, 5.63, 7.954], [6.825, 5.978, 1.775], [3.012, 6.758, 4.732], [7.286, 9.151, 0.358], [8.114, 0.599, 2.453], [5.303, 6.858, 1.696], [9.28, 1.93, 4.328], [3.858, 7.385, 0.559], [7.757, 10.532, 7.157], [8.891, 1.96, 0.792], [5.295, 8.532, 0.129], [4.341, 4.608, 0.676], [3.412, 3.637, 9.094], [9.677, 4.223, 5.692], [9.167, 0.98, 5.753], [0.923, 0.35, 5.458], [1.866, 8.313, 5.134], [5.906, 0.027, 5.819], [1.647, 4.53, 9.307], [2.456, 7.136, 7.741], [10.14, 1.756, 2.497], [5.68, 10.115, 10.021], [8.603, 7.203, 8.33], [9.212, 6.126, 10.071], [6.185, 7.466, 8.254], [2.32, 7.47, 2.441], [3.244, 9.662, 3.828], [8.659, 6.279, 6.835], [6.608, 5.793, 7.965], [8.404, 2.479, 2.789], [1.263, 9.056, 2.247], [0.781, 1.565, 0.414], [9.683, 9.751, 10.342], [4.008, 9.734, 5.416], [6.715, 9.026, 2.034], [4.533, 4.065, 7.829], [6.801, 3.417, 8.031], [5.785, 0.414, 7.538], [3.023, 9.32, 1.786], [7.926, 9.51, 8.587], [0.264, 8.721, 5.676], [9.058, 8.0, 6.826], [1.232, 10.425, 0.714]], "Si": [[2.435, 3.569, 0.958], [4.65, 5.825, 9.431], [4.525, 5.113, 5.442], [7.636, 1.324, 9.284], [3.1, 0.388, 8.602], [4.911, 1.588, 7.847], [4.928, 2.738, 5.722], [1.737, 6.348, 0.366], [4.995, 4.806, 3.129], [2.669, 5.113, 3.149], [1.931, 1.923, 2.931], [5.618, 1.995, 10.34], [3.061, 1.327, 4.914], [6.2, 2.988, 2.21], [3.996, 10.342, 1.317], [3.175, 1.592, 0.158]]}}, "run_times": ["melt and quenches on learned NEPs in LAMMPS, and an anneal on PET-MAD-S 1.6, 6 runs (139 to 141 atoms): 4,845 to 12,437 s each on 4 vCPUs (AMD EPYC, Intel Xeon).", "r²SCAN+rVV10 relaxation in VASP, 6 runs (139 to 141 atoms): 434 to 1,498 s each on 16 vCPUs (AMD EPYC, Intel Xeon).", "r²SCAN response to a field in VASP, with no result, 3 runs: 53 to 103 s each on 16 vCPUs (AMD EPYC, Intel Xeon).", "r²SCAN+rVV10 elastic constants in VASP, 6 runs (139 to 141 atoms): 594 to 1,380 s each on 16 vCPUs (AMD EPYC, Intel Xeon).", "HSE06 levels in VASP, 4 runs (139 to 141 atoms): 76 to 690 s each on 16 vCPUs (AMD EPYC, Intel Xeon).", "r²SCAN optical spectrum in VASP, 4 runs (139 to 141 atoms): 520 to 1,083 s each on 16 vCPUs (AMD EPYC).", "r²SCAN response to a field in VASP (139 atoms): 2,112 s on 16 vCPUs (AMD EPYC).", "r²SCAN+rVV10 force constants in VASP (139 atoms): 774 s on 16 vCPUs (AMD EPYC)."]}